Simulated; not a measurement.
{"material": "P6₃/mmc TiSe(10-10) on P3₁21 Te(10-10)", "family": "metals on semiconductors and insulators", "design": {"substrate": "Te", "film": "TiSe", "fit": 1}, "method": "One abrupt interface between two stoichiometric slabs in vacuum, at 0 K, with the film strained to the substrate. Indices are on the axes of each space group's standard setting. Each crystal was relaxed beforehand in r²SCAN+rVV10 in VASP. The learned potential PET-MAD ranked its faces and endings, and with D3 chose the arrangement, and but for magnetic metals and some other magnets set the film's thinning and inner displacements and each slab's far face, which DFT holds as they are. r²SCAN+rVV10 in our DFT code (PAW, 480 eV, dipole correction) relaxed up to 6 Å on each side of the interface, and the same atoms of each slab alone, for up to three pairs of endings. The values are those of the pair with the highest work of separation less the cost of its two cuts, which is the potential's less what the bare slabs gain in DFT. Band edges are those of the unstrained bulk crystals in HSE06, plus any spin–orbit shift from r²SCAN in VASP, lined up by the atoms' potentials in each slab's middle, and followed to the interface along any field there.", "check_against_measurements": {"summary": "The barriers were compared with published measurements on 249 pairs, whatever face was measured and with a pair's two barriers related by its measured gap, and were 0.45 eV off for electrons and 0.53 for holes (root mean square), with the largest misses on wide gaps. Their differences between two substrates under one metal beat predicting none, though for electrons only narrowly without the gaps of over 5 eV, but those between two metals on one substrate didn't: they were 0.44 eV off against 0.38, though 70% of those measured at 0.2 eV or more had the right sign. The works were compared with those of 62 pairs, mostly from liquid drops on ceramics or glass and then raised by 28% (the median by which the solid metals' calculated surface energies exceed their liquids' measured surface tensions), and were 0.76 J/m² too high on average, most of all on nitrides, SiC and diamond, and their differences were worse than predicting none (1.04 against 0.54 J/m²). The dipole is unchecked. Where two metals' barriers were calculated to differ by 0.65 eV or more, the measured difference was typically a third of that, so a ranking of metals is the calculation's, and may not hold in real contacts. The 25 electron barriers that were calculated at 0.6 eV or less, with 1.5 eV or more for holes, were 0.5 eV too low on average. About a fifth of the library was added after this comparison: most of its magnets, ordered alloys and semimetals, every crystal of over 24 atoms, and those with Pr, Nd or a noble gas. Eleven electron barriers with those metals, seven of them Cr's, were then 0.77 eV off, or 0.43 without Cr on BN, which was 2.2 eV too low. Three more were stopped unfinished.", "properties": {"electron barrier": {"bar": "missed, with an error in a change of substrate of 0.63 eV, against a bar of 0.40 and 1.31 for predicting no change", "least_change_taken_as_resolved": "0.65 eV"}, "hole barrier": {"bar": "missed, with an error in a change of substrate of 0.80 eV, against a bar of 0.40 and 1.71 for predicting no change", "least_change_taken_as_resolved": "0.8 eV"}}, "failed": {"a barrier's change between two metals on one substrate": "an error of 0.44 eV, against a bar of 0.40 and 0.38 for predicting no change", "work of separation": "an error in a change of 1.04 J/m², against a bar of 0.45 and 0.54 for predicting no change"}}, "known_limit": "Against measurements of liquid metals on crystals with a gap, this method's works of separation did worse than predicting no change. They are those of ideal, clean faces, and can be many times the measured ones, above all on diamond, SiC and nitrides.", "warnings": ["Nothing tests how far the two crystals would react in time, or whether this interface could be grown. Other faces, endings or oxygen contents can give very different values."], "caution": "Some of these results are doubtful; see the notes after them.", "substrate": {"formula": "Te", "space_group": "P3_121", "lattice_lengths_A": [4.467, 4.467, 5.95], "face": "(10-10)", "cells_in_the_ending": 1, "outer_planes_before_relaxing": "Te, Te at 1.0 Å, Te at 2.1 Å", "hse06_gap_eV": 0.41, "r2scan_rvv10_gap_without_spin_orbit_coupling_eV": 0.34, "spin_orbit_coupling_included": true, "bare_ionisation_energy_eV": 4.7, "bare_electron_affinity_eV": 4.29}, "film": {"formula": "TiSe", "space_group": "P6_3/mmc", "lattice_lengths_A": [3.415, 3.415, 6.753], "face": "(10-10)", "cells_in_the_ending": 1, "outer_planes_before_relaxing": "Se, Ti₂ at 1.0 Å, Se at 2.0 Å, Se at 3.0 Å", "on_the_relaxed_bare_face": "each element's outermost atom lies at a depth of 0.0 Å for Se and 1.3 Å for Ti", "note": "The lattice lengths are the unstrained crystal's, and the bare levels the strained film's.", "bare_work_function_eV": 3.98}, "fit": "6 cells of TiSe(10-10) on 5 of Te(10-10), with [1-21-3] along [1-21-3], in 132.9 Å² and 186 atoms; the film is strained by −1.4% and −2.6% in the plane and +1.7% along its normal", "values": {"electron_barrier_eV": 0.34, "hole_barrier_eV": 0.07, "work_of_separation_J_per_m2": 0.94, "shortest_distance_across_A": 2.82, "interface_dipole_eV": -0.65}, "standard_errors": {}, "definitions": {"electron_barrier_eV": "The substrate's conduction edge less the Fermi level.", "hole_barrier_eV": "The Fermi level less the substrate's valence edge.", "work_of_separation_J_per_m2": "The energy to part the interface into two relaxed slabs, with the film still strained.", "shortest_distance_across_A": "The shortest distance between an atom of the substrate and one of the film.", "interface_dipole_eV": "How far joining raises the film's levels against the substrate's, from where a common vacuum level puts them."}, "search": ["the learned potential PET-MAD, with D3's dispersion, relaxed 32 placings, and has a work of separation of 0.85 J/m² for this one", "Te ends, before relaxing and in one cell of its face, in Te, Te at 1.0 Å, Te at 2.1 Å", "TiSe ends, before relaxing and in one cell of its face, in Se, Ti₂ at 1.0 Å, Se at 2.0 Å, Se at 3.0 Å"], "other_endings": [], "bonding": "shortest distance across 2.82 Å (Ti–Te, the film's atom first); contacts within 1.17 times their covalent radii and 0.7 Å of both atoms' shortest: Ti–Te 9.0 per nm² at 2.82–2.96 Å", "structure": {"cell_A": [[4.467, 5.95, 0.0], [-13.4, 11.901, 0.0], [0.0, 0.0, 50.4]], "symbols": "Te Te Te Te Te Te Te Te Te Te Te Te Te Te Te Te Te Te Te Te Te Te Te Te Te Te Te Te Te Te Te Te Te Te Te Te Te Te Te Te Te Te Te Te Te Te Te Te Te Te Te Te Te Te Te Te Te Te Te Te Te Te Te Te Te Te Te Te Te Te Te Te Te Te Te Te Te Te Te Te Te Te Te Te Te Te Te Te Te Te Se Ti Ti Se Se Ti Ti Se Se Ti Ti Se Se Ti Ti Se Se Ti Ti Se Se Ti Ti Se Se Ti Ti Se Se Ti Ti Se Se Ti Ti Se Se Ti Ti Se Se Ti Ti Se Se Ti Ti Se Se Ti Ti Se Se Ti Ti Se Se Ti Ti Se Se Ti Ti Se Se Ti Ti Se Se Ti Ti Se Se Ti Ti Se Se Ti Ti Se Se Ti Ti Se Se Ti Ti Se Se Ti Ti Se Se Ti Ti Se", "substrate_atoms": 90, "positions_from_the_learned_potential_A": [[-6.18, 11.79, 7.53], [-7.86, 13.8, 8.44], [-10.58, 9.83, 9.55], [-8.36, 11.89, 11.45], [-5.65, 13.88, 12.46], [-8.34, 15.87, 13.49], [-6.11, 11.9, 15.3], [-7.88, 13.88, 16.33], [-10.57, 9.92, 17.36], [-8.34, 11.9, 19.17], [-5.65, 13.88, 20.2], [-8.34, 15.87, 21.22], [-6.11, 11.9, 23.04], [-7.88, 13.88, 24.07], [-10.45, 9.92, 25.25], [-8.53, 11.79, 26.81], [-9.47, 8.7, 27.98], [-9.63, 16.36, 30.82], [-1.72, 5.84, 7.53], [-3.4, 7.85, 8.44], [-1.65, 9.83, 9.55], [-3.89, 5.94, 11.45], [-1.18, 7.93, 12.46], [-3.87, 9.92, 13.49], [-1.64, 5.95, 15.3], [-3.42, 7.93, 16.33], [-1.64, 9.92, 17.36], [-3.87, 5.95, 19.17], [-1.18, 7.93, 20.2], [-3.87, 9.92, 21.22], [-1.64, 5.95, 23.04], [-3.42, 7.93, 24.07], [-1.72, 9.96, 25.12], [-3.82, 5.27, 26.95], [-1.89, 7.25, 27.84], [-6.03, 9.32, 30.48], [-6.18, 5.84, 7.53], [-7.86, 7.85, 8.44], [-6.12, 9.83, 9.55], [-3.89, 11.89, 11.45], [-5.65, 7.93, 12.46], [-8.34, 9.92, 13.49], [-6.11, 5.95, 15.3], [-7.88, 7.93, 16.33], [-6.11, 9.92, 17.36], [-3.87, 11.9, 19.17], [-5.65, 7.93, 20.2], [-8.34, 9.92, 21.22], [-6.11, 5.95, 23.04], [-7.88, 7.93, 24.07], [-6.11, 9.89, 25.08], [-3.89, 12.19, 27.89], [-5.72, 7.21, 27.87], [-7.29, 11.93, 30.52], [-10.65, 11.79, 7.53], [1.07, 1.9, 8.44], [2.82, 3.88, 9.55], [-12.83, 11.89, 11.45], [-10.12, 13.88, 12.46], [0.59, 3.97, 13.49], [-10.57, 11.9, 15.3], [1.05, 1.98, 16.33], [2.83, 3.97, 17.36], [-12.81, 11.9, 19.17], [-10.12, 13.88, 20.2], [0.59, 3.97, 21.22], [-10.57, 11.9, 23.04], [1.05, 1.98, 24.07], [2.82, 4.0, 25.19], [-12.73, 11.78, 27.28], [-10.46, 13.49, 27.77], [0.45, 3.96, 28.77], [2.75, 5.84, 7.53], [1.07, 7.85, 8.44], [-1.65, 3.88, 9.55], [0.57, 5.94, 11.45], [-1.18, 1.98, 12.46], [-3.87, 3.97, 13.49], [2.83, 5.95, 15.3], [1.05, 7.93, 16.33], [-1.64, 3.97, 17.36], [0.59, 5.95, 19.17], [-1.18, 1.98, 20.2], [-3.87, 3.97, 21.22], [2.83, 5.95, 23.04], [1.05, 7.93, 24.07], [-1.61, 3.93, 25.06], [0.36, 5.93, 26.78], [-1.2, 1.9, 28.0], [-3.61, 4.55, 30.82], [-2.89, 3.07, 42.87], [-0.48, 9.85, 41.54], [-2.32, 5.21, 41.53], [-1.4, 7.53, 40.88], [-3.63, 4.56, 39.61], [-5.91, 5.28, 38.77], [-2.85, 6.81, 38.77], [-0.66, 6.04, 37.72], [-2.89, 3.07, 36.78], [-0.67, 9.76, 35.81], [-2.13, 5.32, 35.77], [-1.38, 7.54, 34.69], [-3.67, 4.56, 33.96], [-0.01, 8.44, 32.7], [-1.49, 4.05, 32.76], [-0.38, 6.15, 31.59], [-4.37, 6.05, 42.87], [-6.43, 6.88, 41.54], [-3.81, 8.19, 41.53], [-2.89, 10.51, 40.88], [-5.12, 7.53, 39.61], [-7.39, 8.25, 38.77], [-4.34, 9.78, 38.77], [-2.14, 9.02, 37.72], [-4.38, 6.06, 36.78], [-6.58, 6.79, 35.7], [-3.66, 8.25, 35.68], [-2.87, 10.49, 34.69], [-5.11, 7.47, 33.62], [-1.37, 11.06, 32.66], [-2.76, 6.63, 32.72], [-2.31, 8.87, 31.5], [-5.86, 9.02, 42.87], [-7.92, 9.85, 41.54], [-5.3, 11.16, 41.53], [-4.38, 13.48, 40.88], [-6.61, 10.51, 39.61], [-8.88, 11.23, 38.77], [-5.83, 12.76, 38.77], [-3.63, 11.99, 37.72], [-5.87, 9.02, 36.73], [-8.1, 9.78, 35.71], [-5.12, 11.24, 35.71], [-4.37, 13.49, 34.71], [-6.61, 10.52, 33.74], [-7.42, 8.28, 32.7], [-4.36, 9.79, 32.73], [-3.56, 11.99, 31.61], [-7.35, 12.0, 42.87], [-9.41, 12.83, 41.54], [-6.79, 14.14, 41.53], [-10.33, 10.51, 40.88], [-8.1, 13.48, 39.61], [-10.37, 14.2, 38.77], [-7.32, 15.73, 38.77], [-9.59, 9.02, 37.72], [-7.35, 12.0, 36.74], [-9.57, 12.76, 35.68], [-6.63, 14.22, 35.72], [-10.36, 10.52, 34.7], [-8.11, 13.55, 33.66], [-8.88, 11.27, 32.74], [-5.8, 12.77, 32.71], [-9.65, 9.05, 31.6], [-8.84, 14.97, 42.87], [2.5, 3.9, 41.54], [-8.28, 17.11, 41.53], [-11.82, 13.48, 40.88], [-9.59, 16.46, 39.61], [1.54, 5.28, 38.77], [0.13, 0.86, 38.77], [-11.08, 11.99, 37.72], [-8.85, 14.95, 36.79], [2.31, 3.79, 35.77], [-12.56, 11.25, 35.82], [-11.86, 13.46, 34.71], [-9.56, 16.44, 33.96], [-10.46, 14.34, 32.76], [-7.38, 15.88, 32.68], [-10.94, 12.13, 31.52], [3.07, 6.05, 42.87], [1.01, 6.88, 41.54], [-0.83, 2.24, 41.53], [0.09, 4.56, 40.88], [2.32, 7.53, 39.61], [0.05, 8.25, 38.77], [-1.36, 3.83, 38.77], [0.83, 3.07, 37.72], [3.05, 6.04, 36.78], [0.87, 6.81, 35.7], [-0.7, 2.31, 35.72], [0.08, 4.56, 34.72], [2.32, 7.53, 33.58], [1.65, 5.08, 32.76], [0.19, 0.61, 32.71], [0.55, 2.93, 31.68]], "relaxed_positions_A": [[-6.18, 11.79, 7.53], [-7.86, 13.8, 8.44], [-10.58, 9.83, 9.55], [-8.36, 11.89, 11.45], [-5.65, 13.88, 12.46], [-8.34, 15.87, 13.49], [-6.11, 11.9, 15.3], [-7.88, 13.88, 16.33], [-10.57, 9.92, 17.36], [-8.34, 11.9, 19.17], [-5.65, 13.88, 20.2], [-8.34, 15.87, 21.22], [-6.11, 11.9, 23.04], [-7.88, 13.88, 24.07], [-10.56, 9.92, 25.06], [-8.42, 11.68, 26.71], [-9.06, 9.35, 28.41], [-9.58, 16.4, 30.9], [-1.72, 5.84, 7.53], [-3.4, 7.85, 8.44], [-1.65, 9.83, 9.55], [-3.89, 5.94, 11.45], [-1.18, 7.93, 12.46], [-3.87, 9.92, 13.49], [-1.64, 5.95, 15.3], [-3.42, 7.93, 16.33], [-1.64, 9.92, 17.36], [-3.87, 5.95, 19.17], [-1.18, 7.93, 20.2], [-3.87, 9.92, 21.22], [-1.64, 5.95, 23.04], [-3.42, 7.93, 24.07], [-1.75, 9.98, 25.1], [-3.96, 5.49, 27.03], [-1.94, 7.31, 27.89], [-5.99, 9.36, 30.55], [-6.18, 5.84, 7.53], [-7.86, 7.85, 8.44], [-6.12, 9.83, 9.55], [-3.89, 11.89, 11.45], [-5.65, 7.93, 12.46], [-8.34, 9.92, 13.49], [-6.11, 5.95, 15.3], [-7.88, 7.93, 16.33], [-6.11, 9.92, 17.36], [-3.87, 11.9, 19.17], [-5.65, 7.93, 20.2], [-8.34, 9.92, 21.22], [-6.11, 5.95, 23.04], [-7.88, 7.93, 24.07], [-6.11, 9.9, 25.04], [-3.79, 12.8, 27.69], [-5.92, 6.05, 28.97], [-7.21, 11.89, 30.63], [-10.65, 11.79, 7.53], [1.07, 1.9, 8.44], [2.82, 3.88, 9.55], [-12.83, 11.89, 11.45], [-10.12, 13.88, 12.46], [0.59, 3.97, 13.49], [-10.57, 11.9, 15.3], [1.05, 1.98, 16.33], [2.83, 3.97, 17.36], [-12.81, 11.9, 19.17], [-10.12, 13.88, 20.2], [0.59, 3.97, 21.22], [-10.57, 11.9, 23.04], [1.05, 1.98, 24.07], [2.8, 4.01, 25.09], [-12.72, 11.69, 27.11], [-10.44, 13.15, 27.89], [0.49, 3.95, 28.74], [2.75, 5.84, 7.53], [1.07, 7.85, 8.44], [-1.65, 3.88, 9.55], [0.57, 5.94, 11.45], [-1.18, 1.98, 12.46], [-3.87, 3.97, 13.49], [2.83, 5.95, 15.3], [1.05, 7.93, 16.33], [-1.64, 3.97, 17.36], [0.59, 5.95, 19.17], [-1.18, 1.98, 20.2], [-3.87, 3.97, 21.22], [2.83, 5.95, 23.04], [1.05, 7.93, 24.07], [-1.63, 3.96, 25.06], [0.26, 5.99, 26.84], [-1.12, 1.88, 27.96], [-3.52, 4.49, 30.92], [-2.86, 3.08, 43.02], [-0.45, 9.86, 41.69], [-2.3, 5.22, 41.68], [-1.38, 7.54, 41.03], [-3.61, 4.56, 39.76], [-5.88, 5.28, 38.92], [-2.83, 6.81, 38.92], [-0.63, 6.05, 37.87], [-2.86, 3.07, 36.91], [-0.64, 9.74, 35.85], [-2.09, 5.3, 35.83], [-1.37, 7.53, 34.81], [-3.61, 4.55, 34.05], [0.01, 8.44, 32.8], [-1.44, 4.03, 32.86], [-0.34, 6.16, 31.68], [-4.35, 6.05, 43.02], [-6.41, 6.88, 41.69], [-3.79, 8.19, 41.68], [-2.86, 10.51, 41.03], [-5.1, 7.53, 39.76], [-7.37, 8.26, 38.92], [-4.32, 9.79, 38.92], [-2.12, 9.02, 37.87], [-4.35, 6.05, 36.9], [-6.54, 6.8, 35.78], [-3.64, 8.26, 35.77], [-2.84, 10.5, 34.81], [-5.09, 7.48, 33.73], [-1.3, 11.01, 32.77], [-2.72, 6.58, 32.8], [-2.31, 8.86, 31.64], [-5.84, 9.03, 43.02], [-7.9, 9.86, 41.69], [-5.28, 11.17, 41.68], [-4.35, 13.49, 41.03], [-6.59, 10.51, 39.76], [-8.86, 11.23, 38.92], [-5.8, 12.76, 38.92], [-3.61, 12.0, 37.87], [-5.85, 9.02, 36.86], [-8.08, 9.8, 35.77], [-5.08, 11.25, 35.76], [-4.33, 13.5, 34.84], [-6.58, 10.52, 33.84], [-7.44, 8.35, 32.82], [-4.33, 9.85, 32.84], [-3.5, 12.03, 31.74], [-7.33, 12.0, 43.02], [-9.39, 12.83, 41.69], [-6.77, 14.14, 41.68], [-10.31, 10.51, 41.03], [-8.08, 13.48, 39.76], [-10.35, 14.21, 38.92], [-7.29, 15.74, 38.92], [-9.56, 9.02, 37.87], [-7.32, 12.0, 36.87], [-9.54, 12.76, 35.79], [-6.61, 14.22, 35.79], [-10.32, 10.53, 34.83], [-8.09, 13.54, 33.78], [-8.84, 11.19, 32.87], [-5.74, 12.72, 32.88], [-9.69, 9.02, 31.75], [-8.82, 14.98, 43.02], [2.53, 3.91, 41.69], [-8.25, 17.12, 41.68], [-11.8, 13.49, 41.03], [-9.57, 16.46, 39.76], [1.56, 5.28, 38.92], [0.15, 0.86, 38.92], [-11.05, 12.0, 37.87], [-8.81, 14.97, 36.91], [2.33, 3.79, 35.85], [-12.54, 11.27, 35.85], [-11.81, 13.48, 34.82], [-9.57, 16.45, 34.06], [-10.43, 14.39, 32.83], [-7.4, 15.93, 32.83], [-10.89, 12.14, 31.67], [3.09, 6.05, 43.02], [1.04, 6.88, 41.69], [-0.81, 2.24, 41.68], [0.11, 4.56, 41.03], [2.35, 7.53, 39.76], [0.07, 8.26, 38.92], [-1.34, 3.84, 38.92], [0.86, 3.07, 37.87], [3.08, 6.05, 36.91], [0.89, 6.82, 35.81], [-0.67, 2.31, 35.8], [0.13, 4.56, 34.83], [2.35, 7.52, 33.72], [1.69, 5.06, 32.81], [0.21, 0.62, 32.82], [0.59, 2.92, 31.75]], "largest_force_eV_per_A": 0.031}, "notes_on_the_results": {"warnings": ["The joined cell has rearranged, moving an atom of Te in Te by 2.8 Å, and another search could end elsewhere.", "The crystals have begun to react or mix, and the values include that. These atoms have lost at least half of their shortest bonds to their own crystal, and are bonded to the other: 3 Te of Te (from Te to Ti).", "The calculated cell of TiSe differs in shape from its measured one by over 5%, so the fit and the strains may not be the real crystal's."]}, "run_times": ["structure search with the learned potential PET-MAD and D3 (186 atoms): 316 s on 16 vCPUs (Intel Xeon).", "r²SCAN+rVV10 potentials and edges of a bulk crystal in our DFT code (3 atoms): 4 s on 16 vCPUs (AMD EPYC).", "HSE06 band edges of a bulk crystal in our DFT code (3 atoms): 7 s on 16 vCPUs (AMD EPYC).", "r²SCAN+rVV10 relaxation of a slab in our DFT code, 3 runs (90 to 186 atoms): 153 to 3,755 s each on 16 vCPUs (Intel Xeon).", "r²SCAN+rVV10 single point of a slab in our DFT code, 3 runs (90 to 186 atoms): 128 to 656 s each on 16 vCPUs (AMD EPYC, Intel Xeon)."]}